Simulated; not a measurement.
{"formula": "NaReO4", "space_group": "I4_1/a", "property": "lattice thermal conductivity", "of": {"temperature_K": 600}, "method": {"name": "the phonons' Boltzmann equation with three-phonon, four-phonon and isotope scattering, and wave-like tunnelling between branches, on forces from r²SCAN", "program": "The DFT code, phono3py 4.13 and FourPhonon 1.3, with our own scripts for the force constants", "known_error": "In our tests near 300 K, some in PBEsol, crystals that were too anharmonic for this method or had imaginary modes came out at 0.3 to 4 times the measured value."}, "notes": ["The crystal is taken as perfectly ordered, and any mixing of its elements on one kind of site, as in a solid solution, would usually lower the conductivity, and greatly if their masses differ widely.", "Wavevectors q are in the reciprocal axes of the conventional cell.", "The values leave out spin–orbit coupling.", "The remaining notes are on the crystal's structure and ground state.", "The gap in r²SCAN is typically 20 to 30% too narrow, by our tests."], "caution": "Some of these results are doubtful; see the notes after them.", "values": {"conductivity_W_per_m_K": null}, "structure": {"origin_choice": 2, "cell": {"a": 5.345, "c": 11.575}, "sites": [["Na", "4a", 0, 0.25, 0.125], ["Re", "4b", 0, 0.25, 0.625], ["O", "16f", 0.1351, 0.0188, 0.7094]], "relaxed_in": "r²SCAN", "starting_structure": "a calculated one from the Materials Project"}, "ground_state": {"method": "r²SCAN", "program": "dft", "energy_above_hull_meV_per_atom": 0, "magnetic_order": "none"}, "notes_on_the_results": {"notes": ["The conductivity isn't settled, since the calculation gives its phonons a mean width of 16.7% of their frequencies, counting none as over 100%, which is too wide for the method, whose limit is 8%. That width may be the method's error, since the crystal has stiff bonds, with phonons up to 989 cm⁻¹, and where such bonds swing, as in a molecular ion, this method can overstate four-phonon scattering. Without four-phonon scattering, whose calculated rates are unsure once they are so high, the mean width would be 7.7%. The fitted force constants give no imaginary phonon.", "The solution itself came to 0.66 W/(m K), as a mean over directions. That and the figures below may be far off, and count as no values. In our tests, crystals that were too anharmonic mostly came out at 0.4 to 0.9 times their measured conductivities, but CuI at 4 times. The force constants were fitted to the forces in 118 randomly displaced supercells, with Born charges found by perturbation theory with r²SCAN.", "By direction, the solution came to 0.66 W/(m K) in the plane of a and b, and 0.67 along c.", "The heat capacity is 2.72 MJ/(m³ K). In displacements as large as classical thermal motion's, the cubic forces are 20% of the harmonic ones. The strongest bonds set that figure, which says little of a loosely held atom. Over all the modes, most of which carry little heat, the phonons' widths are on average 16.7% of their frequencies, and would be 7.7% without four-phonon scattering. Four-phonon collisions make 33% of the scattering of those that carry the heat.", "Half of the heat is carried by phonons below 45 cm⁻¹, and nine tenths below 374, in a spectrum that reaches 989 and whose widest gap runs from 395 to 891. Half is carried by free paths of over 1.5 nm, in modes that hold 2.0% of the heat capacity. Half is carried by phonons that are faster than 1.5 km/s, and half by those that live longer than 0.99 ps. These medians follow whichever modes still carry the heat, so more scattering can raise them.", "By frequency, in steps of 100 cm⁻¹ from zero, the shares of the heat are 71, 7, 3, 11, 0, 0, 0, 0, 0 and 7%. By branch, counted from the lowest at each wavevector, the first 6 carry 14, 26, 23, 3, 3 and 2%, and the other 30 together 29%.", "These are the 8 modes with the largest shares of the heat on this mesh of 810 wavevectors, each with its number of equivalent wavevectors, its frequency, speed and lifetime, and their joint share: branch 3 at q = (1/9, 0, 0), ×4, 22 cm⁻¹, 3.1 km/s, 5.1 ps, 4.0%; branch 3 at q = (1/9, 0, 1/5), ×8, 28 cm⁻¹, 2.9 km/s, 2.6 ps, 2.9%; branch 3 at q = (0, 0, 1/5), ×2, 18 cm⁻¹, 3.0 km/s, 8.8 ps, 2.6%; branch 2 at q = (1/9, 0, 1/5), ×8, 15 cm⁻¹, 1.7 km/s, 6.2 ps, 2.4%; branch 2 at q = (1/9, 1/9, 0), ×4, 19 cm⁻¹, 1.9 km/s, 9.0 ps, 2.3%; branch 2 at q = (1/9, 1/9, 1/5), ×8, 21 cm⁻¹, 1.9 km/s, 4.4 ps, 1.9%; branch 3 at q = (1/9, 1/9, 1/5), ×8, 33 cm⁻¹, 2.7 km/s, 1.9 ps, 1.7%; branch 2 at q = (1/9, 0, 0), ×4, 12 cm⁻¹, 1.7 km/s, 6.0 ps, 1.4%. The modes nearest Γ also stand for the longer waves that the mesh misses, so their shares, and those of the lowest frequencies, depend on the mesh. The four-phonon rates are sampled at random, so the lifetime and share of a mode that is scattered mostly that way can be far off.", "It would be 45% higher without four-phonon scattering, the same with one isotope of each element, and the same by relaxation times, which treat every collision as resisting the flow. Tunnelling between modes gives 55% of it, or 0.37 W/(m K), which is left out of the shares of the heat above. Our own correction for the longest sound waves, which phono3py's mesh samples poorly, gives 4% of the conductivity. In grains of 100 nm, whose walls scatter every phonon, it is 0.65 W/(m K), or 98% as much. That includes 0.37 W/(m K) of tunnelling, which was calculated again with the walls' scattering added to the modes' widths. Of the heat in those grains, tunnelling aside, half is carried below 46 cm⁻¹ and nine tenths below 378, and the lowest three branches carry 61%. With tunnelling, the conductivity within such a grain is 0.64 W/(m K) along a, 0.64 along b and 0.66 along c. Tunnelling isn't calculated again for the mean values without four-phonon scattering and with one isotope of each element, but is held at 0.37 W/(m K).", "By the fitted force constants, the lowest optical mode at Γ is 80 cm⁻¹, moving the atoms mostly along c, with 80% of its kinetic energy on Re and 17% on O; and the lowest mode of the waves that double the cell, at the zone-boundary point q = (0, 0, 1), is 34 cm⁻¹, moving the atoms mostly perpendicular to c, with 64% of its kinetic energy on Re and 34% on O. Under 40 cm⁻¹ the fit can be off by tens of cm⁻¹, and can hide a weak instability. A mode can be low because its atoms are heavy, so these shares needn't show which atom is held most loosely.", "At 600 K its phonons are strongly damped. Heat then also shifts their frequencies, which is left out, and can change the value by a third or more. The widths and the four-phonon share may be too high, and the conductivity too low, since the crystal has stiff bonds, with phonons up to 989 cm⁻¹, and where such bonds swing, as in a molecular ion, this method can overstate four-phonon scattering.", "A separate calculation of its harmonic spectrum, by frozen waves, found no imaginary mode at its own wavevectors."]}, "run_times": {"this_property": ["Drawing of randomly displaced supercells: 2 s on 4 vCPUs (AMD EPYC).", "r²SCAN single point, 102 runs: from 8 s (36 atoms, 4 k-points) to 24 s (48 atoms, 2×2×2 k-mesh) on 4 vCPUs (AMD EPYC), summing to 28 min.", "r²SCAN single point, 20 runs: from 7 s (60 atoms, 6 k-points) to 12 s (60 atoms, 12 k-points) on 16 vCPUs (AMD EPYC), summing to 2.9 min.", "r²SCAN DFPT permittivity and Born charges with their ground state (12 atoms, 75 k-points, further k-points of its own for the field's response): 7 s on 16 vCPUs (AMD EPYC).", "phono3py and FourPhonon, phonon Boltzmann transport with three-phonon scattering and randomly sampled four-phonon processes, after a fit of force constants to given forces (12 atoms, 810 three-phonon q-points): 3.5 min on 16 vCPUs (AMD EPYC).", "Together these used 3.6 vCPU-hours."]}}